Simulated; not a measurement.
{"formula": "Sc3Ga4", "space_group": "Immm", "property": "Bader charges", "method": {"name": "r²SCAN, with Bader's analysis of the density", "program": "our DFT code", "known_error": "In our tests on over 100 crystals, our DFT code's and VASP's mean charges of an element differed by 0.01 e in the median, and by about 0.3 e at most, in perchlorates, where our DFT code's match a calculation with all the electrons."}, "notes": ["Sites are numbered by element in the order of the structure's list, and are given only where an element's atoms differ by 0.05 e or more.", "A Bader charge is not an oxidation state: in a salt it's usually smaller, and in an alloy it also counts how the atoms share the space.", "Our own script averages the atoms' charges, and gives any maximum of the density on a bond between two like atoms of a non-metal or metalloid to those atoms.", "Electrons between the atoms, as in an electride, count as an atom's unless the density has a maximum there.", "The remaining notes are on the crystal's structure and ground state.", "r²SCAN can give a metal moments that are too large, or that the real one lacks, and can choose the wrong order."], "caution": "The crystal's structure or ground state is in some doubt; see the notes after the results.", "structure": {"cell": {"a": 3.479, "b": 4.139, "c": 18.136}, "sites": [["Sc", "2a", 0, 0, 0], ["Sc", "4j", 0.5, 0, 0.3056], ["Ga", "4i", 0, 0, 0.4328], ["Ga", "4j", 0.5, 0, 0.1461]], "relaxed_in": "r²SCAN", "starting_structure": "a calculated one from the Alexandria database"}, "values": {"mean_charges_e": {"Sc": 1.4, "Ga": -1.05}, "charges_of_unlike_sites_e": {"Sc1": 1.46, "Sc2": 1.37, "Ga1": -0.85, "Ga2": -1.25}, "mean_basin_volumes_Å3": {"Sc": 12.7, "Ga": 23.1}}, "ground_state": {"method": "r²SCAN", "program": "our DFT code", "energy_above_hull_meV_per_atom": 28, "magnetic_order": "antiferromagnetic", "kind_of_order_is_decided_in_this_method": false}, "notes_on_the_results": {"notes": ["The remaining notes are on the crystal's structure and ground state.", "The magnetic order is undecided, since the lowest states are too close to rank with confidence."]}, "run_times": {"this_property": ["Our DFT code, r²SCAN single point with Bader charges (14 atoms, 360 k-points, spin-polarised): 76 s on 16 vCPUs (AMD EPYC)."]}}